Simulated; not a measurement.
{"formula": "LaPdPt3B", "space_group": "P6/mmm", "property": "plasma frequency and Fermi velocity", "method": {"name": "r²SCAN", "program": "The DFT code and BoltzTraP2 26.3.1", "known_error": "In our tests on 28 metals, its plasma frequencies missed the measured ones by 13% in the median and were mostly too high, most of all in the magnets Fe and FeSn, at 1.7 and 2.6 times the measured."}, "notes": ["BoltzTraP2 interpolated the bands from 95 irreducible k-points. The sums over the Fermi surface are at 300 K, without spin–orbit coupling. The plasma frequency is Drude's, unscreened. All electrons are taken to have one mean free path λ, which isn't calculated. Correlations that make electrons heavier are left out."], "values": {"plasma_frequency_eV": 3.83, "rms_fermi_velocity_1e5_m_per_s": 5.53, "resistivity_times_mean_free_path_1e-16_ohm_m2": 20.3, "lowest_plasma_frequency_eV": 2.62, "highest_plasma_frequency_eV": 5.51, "resistivity_times_mean_free_path_along_best_axis_1e-16_ohm_m2": 10.8, "resistivity_times_mean_free_path_along_worst_axis_1e-16_ohm_m2": 36.3}, "structure": {"cell": {"a": 5.494, "c": 7.666}, "sites": [["La", "1a", 0, 0, 0], ["La", "1b", 0, 0, 0.5], ["Pd", "2c", "1/3", "2/3", 0], ["Pt", "6i", 0.5, 0, 0.3004], ["B", "2d", "1/3", "2/3", 0.5]], "relaxed_in": "r²SCAN", "starting_structure": "a calculated one, made by putting other elements into a structure from the Materials Project or the Crystallography Open Database and relaxing it with the learned potential PET-OMat"}, "ground_state": {"method": "r²SCAN", "program": "dft", "energy_above_hull_meV_per_atom": 0, "magnetic_order": "none"}, "notes_on_the_results": {"notes": ["The plasma frequency is 2.62 eV in the ab plane and 5.51 along c, with a root mean square of 3.83. On their own k-mesh, these sums have 0.31 states per eV and atom at the Fermi level.", "The resistivity times λ is 36.3 × 10⁻¹⁶ Ω m² in the ab plane and 10.8 along c, with a harmonic mean of 20.3."]}, "run_times": {"this_property": ["r²SCAN single point with band energies (12 atoms, 245 k-points, bands at 48 k-points): 21 s on 4 vCPUs (AMD EPYC).", "r²SCAN single point with band energies, 2 runs (12 atoms, 245 k-points): 10 s (bands at 95 k-points) and 30 s (bands at 320 k-points) on 16 vCPUs (AMD EPYC).", "BoltzTraP2, band interpolation and Boltzmann transport, 2 runs (12 atoms, 7 bands): 8 s (48 irreducible k-points) and 8 s (95 irreducible k-points) on 4 vCPUs (AMD EPYC).", "Together these used 13 vCPU-minutes."]}}